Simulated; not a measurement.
{"formula": "Ti4Sn2CO", "space_group": "P-3m1", "property": "relaxed structure and formation energy", "method": {"name": "r²SCAN", "program": "dft", "known_error": "On alloys and other crystals with few anions or none in our tests, it missed measured formation enthalpies by 0.05 eV per atom and volumes by 1.5% on average. Its competing phases and elements may have used any of our builds. Put on one zero, their energies agreed within 0.13 meV per atom in nine of ten, but about one magnetic run in fifty ended in another state."}, "notes": ["A learned potential took the relaxation's first steps, and DFT finished it. No distortion of lower symmetry was looked for, except any that an order of spins or orbitals brings, so the crystal may be unstable against one.", "The values with spin–orbit coupling rest on a further run, with no atom moved. All the others leave it out.", "The hull is built from a list of measured and predicted phases of these elements, in the same method. Most of those were relaxed by a learned potential and then loosely by DFT, which in a few left the potential's cell as it was.", "In our tests the cohesive energies of 22 transition metals missed by 0.4 eV per atom on average, and a compound carries its elements' errors in proportion.", "The states at the Fermi level are averaged over about 0.1 eV.", "A label such as Ti1 counts that element's sites, in the structure's order.", "Our list of phases has no other structure of this formula, so none was compared."], "values": {"formation_energy_eV_per_atom": -1.094, "energy_above_hull_meV_per_atom": 100, "cohesive_energy_eV_per_atom": 5.56, "band_gap_eV": 0.0, "states_at_fermi_level_per_eV_per_atom": 0.6, "unenhanced_sommerfeld_coefficient_mJ_per_K2_per_mol_of_atoms": 1.42, "density_g_per_cm3": 6.42, "volume_Å3_per_atom": 14.77, "magnetic_order": "none", "formation_energy_with_spin_orbit_eV_per_atom": -1.094, "band_gap_with_spin_orbit_eV": 0.0, "states_at_fermi_level_with_spin_orbit_per_eV_per_atom": 0.6, "dimensions_of_bonding": 3, "is_polar": false, "nearest_neighbours_Å": {"Ti–O": 2.1, "Ti–C": 2.15, "Ti–Sn": 2.92}, "neighbours": {"Ti1": "3 C at 2.15 Å, 9 Ti (3 at 2.87 and 6 at 3.20 Å) and 3 Sn at 2.95 Å", "Ti2": "3 O at 2.10 Å, 9 Ti (3 at 2.72 and 6 at 3.20 Å) and 3 Sn at 2.92 Å", "Sn": "6 Ti (3 at 2.92 and 3 at 2.95 Å) and 6 Sn at 3.20 Å [anticuboctahedron]", "C": "6 Ti at 2.15 Å [CTi₆ octahedron, angles 84 to 96°]", "O": "6 Ti at 2.10 Å [OTi₆ octahedron, angles 81 to 99°]"}, "lowest_mixture_of_other_formulas": [{"formula": "Ti2SnC", "space_group": "P6_3/mmc", "share_of_atoms": 0.5, "formation_energy_eV_per_atom": -0.8, "structure_is_from": "the Materials Project"}, {"formula": "TiO", "space_group": "P-62m", "share_of_atoms": 0.25, "formation_energy_eV_per_atom": -2.804, "structure_is_from": "the Materials Project"}, {"formula": "Ti6Sn5", "space_group": "P6_3/mmc", "share_of_atoms": 0.172, "formation_energy_eV_per_atom": -0.397, "structure_is_from": "the Materials Project"}, {"formula": "Ti2Sn3", "space_group": "Cmce", "share_of_atoms": 0.078, "formation_energy_eV_per_atom": -0.303, "structure_is_from": "the Materials Project"}], "energy_above_that_mixture_meV_per_atom": 100}, "structure": {"cell": {"a": 3.2, "c": 13.319}, "sites": [["Ti", "2d", "1/3", "2/3", 0.0826], ["Ti", "2d", "1/3", "2/3", 0.4253], ["Sn", "2d", "1/3", "2/3", 0.7449], ["C", "1a", 0, 0, 0], ["O", "1b", 0, 0, 0.5]], "relaxed_in": "r²SCAN", "before_relaxation": {"source": "a calculated one from the Open Quantum Materials Database", "space_group": "P-3m1", "cell": {"a": 3.206, "c": 13.366}, "sites": [["Ti", "2d", "1/3", "2/3", 0.0823], ["Ti", "2d", "1/3", "2/3", 0.4242], ["Sn", "2d", "1/3", "2/3", 0.7459], ["C", "1a", 0, 0, 0], ["O", "1b", 0, 0, 0.5]]}}, "notes_on_the_results": {"notes": ["Through its 3 C, Ti1 shares edges with 3 Ti, and corners with 9 Ti (Ti–C–Ti 96 to 180°). Through its 3 O, Ti2 shares edges with 3 Ti, and corners with 9 Ti (Ti–O–Ti 99 to 180°). That count leaves out Sn.", "The formation energy is relative to ω-Ti (lower in r²SCAN than its usual form), grey Sn, graphite and O₂ molecules.", "No lower state came from starting with parallel or opposed spins. The first, coarse run had moments, which died in the relaxation."]}, "run_times": {"relaxation_and_ground_state": ["The learned potential PET-MAD, first guess at the structure, which DFT may not use (8 atoms): 10 s on 4 vCPUs (AMD EPYC).", "r²SCAN single point, 8 runs: from 6 s (8 atoms, 288 k-points, light settings) to 32 s (8 atoms, 98 k-points, spin-polarised) on 4 vCPUs (Intel Xeon), summing to 2.2 min.", "r²SCAN single point, 2 runs (16 atoms, 144 k-points, spin-polarised, light settings): 16 to 31 s each on 16 vCPUs (Intel Xeon).", "r²SCAN relaxation, 3 runs (8 atoms): from 14 s to 45 s (both of those: 432 k-points, spin-polarised, 10 steps) on 16 vCPUs (Intel Xeon), summing to 78 s.", "r²SCAN single point with band energies (8 atoms, 432 k-points, bands at 221 k-points): 8 s on 16 vCPUs (Intel Xeon).", "r²SCAN single point with density of states (8 atoms, 225 k-points, 1,800-point k-mesh for the density of states): 33 s on 4 vCPUs (Intel Xeon).", "r²SCAN+SOC single point with density of states (8 atoms, 225 k-points, 1,800-point k-mesh for the density of states): 30 s on 16 vCPUs (Intel Xeon).", "Together these used 55 vCPU-minutes."]}}